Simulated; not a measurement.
{"formula": "Sr3Cu2O4F2", "space_group": "I4/mmm", "property": "electronic permittivity and Born charges", "method": {"name": "HSE06 perturbation theory, with the ions held, on the structure from r²SCAN, in its magnetic order and averaged over that order's domains", "program": "dft", "known_error": "In our tests of HSE06 on 15 magnetic insulators, beside four in which it gave no value or didn't finish, the electronic permittivity was typically 6% from the measured one, and no crystal's mean error was much over 10%, except in two compounds of Eu, whose values were 20 and 51% too high."}, "notes": ["The indices and the reflectance, at normal incidence, hold well below the gap and above the vibrations, and the polarisability is by Clausius and Mossotti's relation. A single permittivity is a mean over directions, and the single index and the reflectance follow from the mean electronic permittivity. The principal indices are listed lowest first, and the birefringence is their spread.", "Tensors have x along a and y in the plane of a and b, and a Born tensor is that of the atom at its site's listed position, with a row for each direction of the field. An element's sites are numbered in the structure's order.", "The structure's stability wasn't tested in HSE06.", "The remaining notes are on the crystal's structure and ground state.", "r²SCAN can choose the wrong magnetic order, or give one to a crystal that really has none."], "caution": "Some of these results are doubtful; see the notes after them.", "structure": {"cell": {"a": 3.87, "c": 20.22}, "sites": [["Sr", "2a", 0, 0, 0], ["Sr", "4e", 0, 0, 0.1688], ["Cu", "4e", 0, 0, 0.4161], ["O", "8g", 0, 0.5, 0.0864], ["F", "4e", 0, 0, 0.2911]], "relaxed_in": "r²SCAN", "starting_structure": "a calculated one from the Open Quantum Materials Database"}, "values": {"electronic_permittivity": 3.81, "refractive_index": 1.95, "principal_refractive_indices": [1.738, 2.049, 2.049], "birefringence": 0.31, "reflectance_below_the_gap": 0.104, "electronic_polarisability_Å3_per_formula_unit": 17.5, "electronic_permittivity_tensor": [[4.2, 0, 0], [0, 4.2, 0], [0, 0, 3.02]], "born_charges_e": [{"site": "Sr1", "mean": 2.31, "tensor": [[2.28, 0, 0], [0, 2.28, 0], [0, 0, 2.37]]}, {"site": "Sr2", "mean": 2.5, "tensor": [[2.3, 0, 0], [0, 2.3, 0], [0, 0, 2.88]]}, {"site": "Cu", "mean": 1.9, "tensor": [[2.53, 0, 0], [0, 2.53, 0], [0, 0, 0.63]]}, {"site": "O", "mean": -2.08, "tensor": [[-2.97, 0, 0], [0, -1.85, 0], [0, 0, -1.41]]}, {"site": "F", "mean": -1.4, "tensor": [[-1.15, 0, 0], [0, -1.15, 0], [0, 0, -1.89]]}]}, "ground_state": {"method": "r²SCAN", "program": "dft", "energy_above_hull_meV_per_atom": 31, "magnetic_order": "antiferromagnetic"}, "notes_on_the_results": {"notes": ["Where the gap without exact exchange is narrow or closed, as it is here, HSE06's electronic permittivity can be far off.", "The remaining notes are on the crystal's structure and ground state.", "Without a U, the gap in r²SCAN of a compound with moments on an open d shell can be several times too narrow."]}, "run_times": {"this_property": ["HSE06 single point (22 atoms, 32 k-points, spin-polarised): 39 s on 16 vCPUs (AMD EPYC).", "HSE06 DFPT permittivity and Born charges with their ground state (22 atoms, 32 k-points, further k-points of its own for the field's response, spin-polarised): 6.6 min on 32 vCPUs (Intel Xeon).", "Together these used 3.7 vCPU-hours."]}}